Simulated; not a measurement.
{"formula": "Ba3P", "space_group": "Cmcm", "property": "magnetic ground state among collinear orders", "method": {"name": "r²SCAN+rVV10", "program": "dft", "known_error": "On metals with no moment on V to Ni or in an f shell in our tests, it told rightly whether a magnet has a net moment or is an antiferromagnet in 4 of 7, gave moments to 7 of 18 that have no magnetic order, and made weak magnets' moments several times too large. Its competing phases and elements may have used any of our builds. Put on one zero, their energies agreed within 0.13 meV per atom in nine of ten, but about one magnetic run in fifty ended in another state."}, "notes": ["The moments are spins alone, and a site's is that within a sphere whose radius is about 0.4 of its atom's shortest bond.", "A label such as Ba1 counts that element's sites, in the structure's order."], "caution": "Some of these results are doubtful; see the notes after them.", "structure": {"cell": {"a": 4.589, "b": 14.841, "c": 9.968}, "sites": [["Ba", "4c", 0, 0.0796, 0.25], ["Ba", "8f", 0, 0.3446, 0.0614], ["P", "4c", 0, 0.7387, 0.25]], "relaxed_in": "r²SCAN+rVV10", "starting_structure": "a calculated one from the Alexandria database"}, "values": {"magnetic_order": "antiferromagnetic", "kind_of_order_is_decided_in_this_method": true, "net_moment_μB_per_formula_unit": 0.0, "site_moments_μB": {"Ba1": [0.12, -0.12], "Ba2": [0.08, -0.08, 0.05, -0.05]}}, "ground_state": {"method": "r²SCAN+rVV10", "program": "dft", "energy_above_hull_meV_per_atom": 48}, "notes_on_the_results": {"notes": ["The crystal's relaxation moved far from the starting structure.", "Another structure of this formula, one from Alexandria in space group R-3m, lies 6 meV per atom below the crystal.", "Spins are opposed in all of the Ba1–Ba2 pairs at 4.02 Å and in none at 4.36 Å. The spins form alternating (010) layers, 1.1 to 2.8 Å apart. Only some starts reach its moments, and DFT often gives such a metal moments that the real one lacks, so this one's may not be real.", "This is the lowest state found from 14 collinear starts. With the two compared states relaxed and with the full k-points, this state lies 47 meV per magnetic atom below the state without moments. The atoms that count as magnetic here are 2/3 of the Ba.", "In its magnetic order, a distortion shifts atoms by up to 0.07 Å, which is averaged out in the structure that is given."]}}